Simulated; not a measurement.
{"material": "amorphous SiO₂/largely crystalline HfO₂ with an oxide layer of 50% Ce and 50% Sc", "family": "dipole layers between amorphous silica and largely crystalline hafnia", "design": {"dopant": "Sc", "codopant": "Ce", "share": 50}, "added_cations_1e14_per_cm2": {"Ce": 3.63, "Sc": 3.63}, "method": "Learned potentials made this structure. NEP89 quenched the two films, and PET-MAD relaxed them, and then, with every mass set to 25 u, melted the middle of the stack at 5000 K, held it at 3200 K for 4.5 ps, cooled it to 1400 K in 9 ps and then to 100 K, and relaxed it. r²SCAN at 500 eV (PAW, Γ point, dipole correction) then relaxed it for up to 12 steps, towards 0.12 eV/Å. Atoms tagged 0 stayed where the potentials put them, and those tagged 2 moved as one body. The undoped stacks' and crystalline oxides' values were calculated beforehand in the DFT code, with the same PAW files. A threshold shift is the vacuum step of a blank, which is the same stack with a layer of HfO₂, less this stack's.", "check_against_measurements": "This method missed its check: for six elements, differences between mean shifts were 0.32 V off, where 0.25 was allowed and predicting no change gives 0.44. That supports a large change's direction, and not its size. The other quantities are unchecked. No measured shift was compared for Ce. Measured with Sc alone, in other stacks: −0.05 V for a whole film of its oxide, with fixed charge taken out (Adachi et al., ECS Transactions 11(4), 157, 2007).", "limits": "There is no silicon channel, gate metal or fixed charge, and the layer was put at the interface by hand. The potentials have no explicit long-range electrostatics. PET-MAD's energies favour large dipoles more than r²SCAN's do, so it probably exaggerates differences between layers. The slab's free faces can set its gap. The melt's height is fixed by an assumed volume for each oxide, which the added thickness mostly repeats.", "note": "This is one small glass. Its step scatters from glass to glass by 0.6 to 1.2 V, depending on the layer, so only the mean of many is a prediction. A state's shares are as the DFT code divides it among the atoms, and another division would give other shares.", "zero_of_the_shifts": "The blank only adds HfO₂ to HfO₂, which should shift nothing, yet its vacuum step lies 0.26 ± 0.05 V from that of the stack with no layer, for an unknown cause. So the zero of these shifts is unsure by about that much, and those from the blank were mostly more negative than the measured ones.", "threshold_shift_of_all_cells_V": {"mean": -0.417, "standard_error": 0.062, "cells": 126, "mean_from_the_stack_with_no_layer": -0.152}, "r2SCAN": {"vacuum_step_hafnia_less_silica_eV": -0.973, "slab_gap_eV": 1.381, "highest_filled_state_shares": {"Si": 0.01, "O": 0.94, "Hf": 0.03, "Ce": 0.01, "Sc": 0.01}, "lowest_empty_state_shares": {"Si": 0.0, "O": 0.04, "Hf": 0.0, "Ce": 0.95, "Sc": 0.0}, "threshold_shift_V": -0.555, "largest_force_left_eV_per_angstrom": 0.103, "dopants": {"Ce": {"effective_coordination_number": 4.89, "oxygen_bond_angstrom": 2.236, "share_of_its_oxygens_on_Si": 0.42, "share_of_its_oxygens_on_Hf": 0.58}, "Sc": {"effective_coordination_number": 4.94, "oxygen_bond_angstrom": 2.098, "share_of_its_oxygens_on_Si": 0.26, "share_of_its_oxygens_on_Hf": 0.68}}, "Si_O_Si_bridges": 42, "oxygens_on_one_Si": 12, "O_O_bonds": 0}, "structure_from_the_learned_potentials": {"cell_angstrom": [10.5, 10.5, 29.0], "elements": "Si O O O O O O O O O Si O Si O O Si Si Si O O O O Si O O O O O Si O O Si O O O Si Si O O O O O O O O Si O Si O O Si Si Si O Si Si Si Si O O Si O O Si O O O Si O O Si O O O Hf Hf Hf O O Hf Hf O O O O Hf O O O Hf O O Hf O O O Hf O O Hf Hf Hf O Hf O O O O Hf O Hf O O O Hf Hf O O O O Hf O Hf O Hf O O O O Hf O O O O O O O Hf O O O O Hf Hf O Ce Sc O O Sc O O O O Ce O O O Ce O Sc Sc O O O Ce", "tags": "1011111110001011000010010010010011111100010010001011111110001100110001112112111111112222111212121212212112212222211121222121221212221121112112221111111111111111111111", "positions_angstrom": [[6.376, 4.078, 11.657], [1.604, 3.578, 8.738], [10.256, 3.742, 10.664], [2.257, 2.91, 11.227], [6.981, 5.505, 12.196], [8.516, 10.023, 10.258], [4.762, 9.939, 16.187], [5.794, 4.462, 10.18], [5.6, 9.461, 10.652], [5.848, 6.997, 9.1], [1.526, 3.075, 7.204], [8.261, 9.441, 5.473], [9.091, 2.638, 10.787], [1.726, 1.472, 7.139], [9.35, 6.534, 12.404], [9.818, 6.192, 13.931], [8.939, 3.014, 6.119], [4.393, 4.19, 7.146], [9.164, 0.213, 7.596], [5.529, 4.785, 6.088], [7.27, 0.128, 12.432], [5.599, 0.946, 6.302], [9.341, 0.075, 5.979], [10.125, 9.463, 16.154], [7.541, 5.536, 7.658], [2.897, 3.779, 6.541], [2.255, 0.636, 12.484], [0.413, 10.182, 5.717], [8.28, 0.438, 8.917], [2.516, 7.45, 12.491], [4.138, 5.215, 8.379], [7.196, 8.347, 6.105], [1.732, 5.419, 10.764], [7.204, 8.046, 12.11], [1.449, 0.726, 9.891], [8.807, 0.026, 11.834], [1.522, 9.598, 9.586], [1.946, 3.169, 14.938], [1.435, 9.415, 7.957], [3.192, 10.084, 6.069], [8.231, 4.339, 5.416], [8.955, 1.877, 9.388], [5.116, 2.912, 7.842], [6.744, 0.899, 8.632], [8.216, 6.71, 10.003], [7.1, 5.345, 6.098], [7.702, 2.66, 7.143], [7.386, 6.855, 8.601], [3.015, 9.15, 10.123], [7.171, 6.848, 5.418], [1.318, 3.94, 10.299], [4.961, 5.744, 9.655], [2.463, 1.293, 11.033], [7.7, 3.198, 11.34], [4.336, 10.066, 9.887], [7.938, 6.686, 11.628], [6.258, 9.347, 12.115], [1.708, 10.411, 6.7], [7.702, 8.119, 7.635], [9.097, 1.572, 5.328], [0.623, 3.996, 15.356], [10.058, 2.883, 16.046], [4.488, 10.1, 8.298], [6.295, 1.896, 7.44], [0.558, 8.886, 10.642], [0.488, 7.273, 14.239], [5.653, 8.899, 6.123], [4.717, 10.113, 6.688], [10.487, 3.394, 6.63], [3.987, 1.044, 10.485], [2.843, 6.013, 11.831], [4.125, 6.312, 10.885], [4.606, 5.99, 23.672], [3.593, 6.126, 19.546], [4.846, 6.173, 17.774], [6.044, 9.493, 22.146], [5.042, 2.466, 18.477], [3.705, 0.954, 17.88], [8.812, 9.449, 19.629], [7.738, 0.739, 19.519], [2.447, 7.826, 19.537], [4.234, 1.567, 14.741], [4.099, 4.217, 18.047], [6.336, 5.937, 19.747], [2.164, 5.992, 23.621], [0.794, 2.492, 22.14], [9.856, 9.492, 23.672], [4.93, 0.743, 21.854], [6.29, 2.547, 20.069], [5.838, 0.282, 14.764], [6.304, 9.445, 20.0], [10.178, 7.742, 21.858], [5.017, 9.599, 18.274], [4.931, 7.741, 21.859], [6.302, 7.962, 17.895], [10.18, 4.243, 21.856], [10.277, 9.51, 18.196], [2.164, 2.492, 23.614], [7.325, 1.774, 15.195], [8.71, 4.24, 23.249], [6.047, 2.492, 22.15], [7.705, 4.258, 19.506], [9.856, 5.991, 23.672], [7.636, 7.673, 19.519], [6.268, 0.763, 18.145], [4.93, 4.24, 21.858], [2.205, 0.739, 21.658], [9.514, 1.488, 11.866], [0.795, 5.992, 22.146], [2.164, 9.495, 23.619], [3.458, 4.239, 23.246], [7.415, 2.494, 23.628], [7.458, 4.237, 21.665], [6.526, 5.845, 16.497], [2.594, 4.318, 19.581], [10.398, 5.912, 18.323], [7.457, 0.747, 21.665], [8.987, 4.463, 17.814], [7.457, 7.741, 21.664], [4.605, 9.491, 23.67], [3.458, 0.74, 23.244], [8.806, 2.513, 19.653], [6.044, 5.99, 22.148], [5.238, 9.509, 13.335], [3.459, 7.74, 23.247], [7.414, 9.495, 23.619], [8.949, 7.591, 17.801], [2.208, 4.243, 21.66], [1.1, 6.091, 20.009], [8.709, 7.741, 23.248], [9.858, 2.49, 23.669], [10.178, 0.741, 21.854], [1.062, 4.165, 18.35], [1.06, 7.712, 17.958], [4.605, 2.489, 23.672], [0.994, 2.301, 20.026], [1.035, 9.495, 19.943], [2.343, 0.801, 19.539], [7.415, 5.993, 23.621], [0.744, 5.419, 16.248], [8.902, 5.986, 19.796], [2.207, 7.741, 21.664], [0.795, 9.492, 22.144], [8.71, 0.741, 23.248], [3.764, 6.127, 16.077], [1.274, 9.073, 12.767], [3.006, 0.544, 15.929], [2.224, 9.413, 15.017], [1.119, 0.659, 17.877], [3.439, 3.136, 13.446], [6.667, 3.558, 17.77], [5.34, 3.396, 12.667], [3.561, 2.504, 19.887], [3.583, 9.592, 19.736], [7.744, 4.14, 15.984], [9.038, 0.725, 17.804], [10.26, 4.607, 14.058], [8.574, 6.302, 14.994], [2.167, 7.329, 15.796], [3.05, 4.989, 13.038], [7.652, 7.65, 16.218], [10.332, 2.476, 18.283], [3.694, 7.97, 17.827], [7.414, 9.533, 15.427], [9.644, 9.754, 12.987], [9.09, 0.52, 15.424]]}, "structure_after_r2SCAN": {"cell_angstrom": [10.5, 10.5, 29.0], "elements": "Si O O O O O O O O O Si O Si O O Si Si Si O O O O Si O O O O O Si O O Si O O O Si Si O O O O O O O O Si O Si O O Si Si Si O Si Si Si Si O O Si O O Si O O O Si O O Si O O O Hf Hf Hf O O Hf Hf O O O O Hf O O O Hf O O Hf O O O Hf O O Hf Hf Hf O Hf O O O O Hf O Hf O O O Hf Hf O O O O Hf O Hf O Hf O O O O Hf O O O O O O O Hf O O O O Hf Hf O Ce Sc O O Sc O O O O Ce O O O Ce O Sc Sc O O O Ce", "tags": "1011111110001011000010010010010011111100010010001011111110001100110001112112111111112222111212121212212112212222211121222121221212221121112112221111111111111111111111", "positions_angstrom": [[6.437, 4.064, 11.577], [1.604, 3.578, 8.738], [10.334, 3.675, 10.691], [2.356, 2.874, 11.166], [6.973, 5.506, 12.139], [8.559, 9.961, 10.19], [4.673, 9.639, 15.78], [5.929, 4.427, 10.068], [5.712, 9.37, 10.496], [5.848, 6.997, 9.1], [1.526, 3.075, 7.204], [8.261, 9.441, 5.473], [9.151, 2.601, 10.814], [1.726, 1.472, 7.139], [9.444, 6.348, 12.167], [9.986, 5.933, 13.638], [8.939, 3.014, 6.119], [4.393, 4.19, 7.146], [9.164, 0.213, 7.596], [5.529, 4.785, 6.088], [7.298, 0.058, 12.341], [5.599, 0.946, 6.302], [9.341, 0.075, 5.979], [10.087, 9.177, 15.67], [7.541, 5.536, 7.658], [2.897, 3.779, 6.541], [2.315, 0.662, 12.517], [0.413, 10.182, 5.717], [8.28, 0.438, 8.917], [2.726, 7.339, 12.611], [4.138, 5.215, 8.379], [7.196, 8.347, 6.105], [1.792, 5.394, 10.794], [7.323, 8.004, 12.064], [1.492, 0.65, 9.934], [8.841, -0.054, 11.748], [1.564, 9.534, 9.571], [2.01, 2.797, 14.744], [1.435, 9.415, 7.957], [3.192, 10.084, 6.069], [8.231, 4.339, 5.416], [8.95, 1.865, 9.413], [5.116, 2.912, 7.842], [6.744, 0.899, 8.632], [8.258, 6.682, 9.941], [7.1, 5.345, 6.098], [7.702, 2.66, 7.143], [7.386, 6.855, 8.601], [3.058, 9.084, 10.129], [7.171, 6.848, 5.418], [1.377, 3.917, 10.306], [5.016, 5.696, 9.633], [2.522, 1.246, 11.038], [7.797, 3.205, 11.405], [4.384, 10.002, 9.876], [7.991, 6.622, 11.548], [6.32, 9.257, 11.973], [1.708, 10.411, 6.7], [7.702, 8.119, 7.635], [9.097, 1.572, 5.328], [0.703, 3.715, 14.976], [10.068, 2.65, 15.582], [4.488, 10.1, 8.298], [6.295, 1.896, 7.44], [0.604, 8.76, 10.577], [0.578, 7.08, 13.951], [5.653, 8.899, 6.123], [4.717, 10.113, 6.688], [10.487, 3.394, 6.63], [4.05, 0.958, 10.524], [2.93, 5.91, 11.88], [4.227, 6.145, 10.943], [4.661, 5.71, 23.164], [3.666, 5.828, 19.135], [5.007, 5.869, 17.428], [6.1, 9.213, 21.638], [5.103, 2.195, 18.005], [3.787, 0.692, 17.47], [8.89, 9.179, 19.126], [7.794, 0.469, 19.018], [2.524, 7.527, 19.034], [4.352, 1.505, 14.633], [4.161, 3.944, 17.604], [6.392, 5.662, 19.222], [2.22, 5.712, 23.113], [0.85, 2.212, 21.632], [9.912, 9.212, 23.164], [4.985, 0.463, 21.346], [6.364, 2.244, 19.564], [5.855, 0.121, 14.554], [6.38, 9.207, 19.504], [10.234, 7.462, 21.35], [5.08, 9.31, 17.797], [4.986, 7.461, 21.351], [6.438, 7.722, 17.432], [10.236, 3.963, 21.348], [10.366, 9.21, 17.688], [2.22, 2.212, 23.106], [7.372, 1.623, 14.89], [8.766, 3.96, 22.741], [6.103, 2.212, 21.642], [7.792, 3.994, 19.02], [9.912, 5.711, 23.164], [7.752, 7.422, 19.041], [6.351, 0.495, 17.596], [4.986, 3.96, 21.35], [2.261, 0.459, 21.15], [9.544, 1.408, 11.863], [0.851, 5.713, 21.638], [2.22, 9.215, 23.111], [3.514, 3.959, 22.738], [7.471, 2.214, 23.12], [7.514, 3.957, 21.157], [6.639, 5.632, 16.053], [2.662, 4.028, 19.096], [10.494, 5.662, 17.81], [7.513, 0.467, 21.157], [9.055, 4.211, 17.328], [7.512, 7.461, 21.156], [4.661, 9.211, 23.162], [3.514, 0.46, 22.736], [8.867, 2.255, 19.166], [6.1, 5.71, 21.64], [5.204, 9.417, 13.093], [3.515, 7.46, 22.74], [7.47, 9.215, 23.111], [9.077, 7.33, 17.347], [2.264, 3.963, 21.152], [1.16, 5.829, 19.493], [8.765, 7.461, 22.74], [9.914, 2.21, 23.161], [10.234, 0.461, 21.346], [1.124, 3.879, 17.87], [1.189, 7.437, 17.418], [4.661, 2.209, 23.164], [1.048, 1.991, 19.512], [1.1, 9.223, 19.422], [2.409, 0.512, 19.048], [7.471, 5.713, 23.113], [0.87, 5.152, 15.807], [8.97, 5.716, 19.31], [2.263, 7.461, 21.156], [0.85, 9.212, 21.636], [8.766, 0.461, 22.741], [3.974, 5.751, 15.651], [1.359, 8.996, 12.675], [2.924, 0.404, 15.606], [2.195, 9.232, 14.697], [1.251, 0.371, 17.287], [3.538, 2.97, 13.345], [6.702, 3.356, 17.31], [5.383, 3.371, 12.549], [3.629, 2.226, 19.427], [3.642, 9.294, 19.238], [7.784, 3.899, 15.534], [9.155, 0.47, 17.365], [10.487, 4.363, 13.612], [8.742, 5.977, 14.691], [2.453, 6.941, 15.242], [3.016, 4.864, 13.091], [7.759, 7.429, 15.785], [10.392, 2.211, 17.819], [3.85, 7.604, 17.383], [7.41, 9.343, 15.113], [9.674, 9.63, 12.854], [9.124, 0.312, 15.026]]}, "run_times": ["melt and quench of 2 cells with the learned potential PET-MAD, 64 runs (166 atoms): 2,159 to 4,455 s each on 4 vCPUs (AMD EPYC, Intel Xeon).", "r²SCAN relaxation, 127 runs (166 atoms): 387 to 5,953 s each on 16 vCPUs (AMD EPYC, Intel Xeon).", "HSE06 single point, 4 runs (166 atoms): 468 to 1,099 s each on 16 vCPUs (AMD EPYC, Intel Xeon)."]}